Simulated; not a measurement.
{"formula": "EuBe2(BO3)2", "space_group": "Fddd", "property": "band gap", "method": {"name": "HSE06, without phonons or spin–orbit coupling", "program": "our DFT code", "known_error": "In our tests on three rock-salt chalcogenides of divalent europium, HSE06's gap was 1 to 1.5 eV narrower than the measured one, and we have no test on its other compounds."}, "notes": ["With divalent europium this gap depends on the code: VASP's is usually about 0.3 eV narrower than our DFT code's.", "HSE06 with spin–orbit coupling isn't set up here for magnets.", "The remaining notes are on the crystal's structure and ground state.", "r²SCAN can make the volume of a compound of divalent Eu 5% too small.", "r²SCAN puts europium's filled 4f states too high, so the real gap may be much wider than r²SCAN's.", "r²SCAN can choose the wrong magnetic order, or give one to a crystal that really has none."], "caution": "The crystal's structure or ground state is in some doubt; see the notes after the results.", "structure": {"origin_choice": 2, "cell": {"a": 6.046, "b": 11.485, "c": 12.885}, "sites": [["Eu", "8a", 0.125, 0.125, 0.125], ["Be", "16g", 0.125, 0.125, 0.5332], ["B", "16f", 0.125, 0.4064, 0.125], ["O", "16f", 0.125, 0.5256, 0.125], ["O", "32h", 0.0902, 0.3471, 0.0345]], "relaxed_in": "r²SCAN", "starting_structure": "a guess, made by putting other elements into another crystal's structure, and relaxing or resizing it with learned potentials"}, "values": {"band_gap_eV": 3.81, "gap_type": "direct", "valence_top_at": "Γ", "conduction_bottom_at": "Γ", "least_direct_gap_eV": 3.81, "band_gap_with_spin_orbit_eV": null}, "ground_state": {"method": "r²SCAN", "program": "our DFT code", "energy_above_hull_meV_per_atom": 39, "band_gap_eV": 1.52, "magnetic_order": "ferromagnetic", "kind_of_order_is_decided_in_this_method": false}, "notes_on_the_results": {"notes": ["Both edges belong to the majority spin.", "The remaining notes are on the crystal's structure and ground state.", "The magnetic order is undecided, since the lowest states are too close to rank with confidence.", "The gap depends on the order: in r²SCAN and on the same k-points, another state, with opposed spins and no net moment, has a gap that is 0.15 eV wider."]}, "run_times": {"this_property": ["Our DFT code, HSE06 single point with band energies (22 atoms, 45 k-points, bands at 5 k-points, spin-polarised): 53 s on 16 vCPUs (Intel Xeon)."]}}